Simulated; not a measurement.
{"formula": "BeAsBr", "space_group": "Cmcm", "property": "spin–orbit splittings at the band edges", "method": {"name": "r²SCAN with spin–orbit coupling", "program": "dft", "known_error": "In our tests on 11 semiconductors with no atom heavier than tellurium, r²SCAN's split-off energies were typically 5% under the measured ones (in Carrier and Wei, arXiv:cond-mat/0403409), while its gaps are usually too narrow, and its spin splittings have had only one test against measurement (Sakano et al., arXiv:1205.3005)."}, "notes": ["The bands, and so the gap, were made self-consistent with spin–orbit coupling, with no atom moved.", "The crystal has an inversion, which with time reversal keeps every level twofold, so no band's spins are split.", "Coordinates of k are in the reciprocal axes of the conventional cell.", "The remaining notes are on the crystal's structure and ground state.", "The gap in r²SCAN+rVV10 is typically 20 to 30% too narrow, by our tests."], "structure": {"cell": {"a": 3.902, "b": 18.799, "c": 3.565}, "sites": [["Be", "4c", 0, 0.1026, 0.25], ["As", "4c", 0, 0.5432, 0.25], ["Br", "4c", 0, 0.8265, 0.25]], "relaxed_in": "r²SCAN+rVV10", "starting_structure": "a calculated one from the Open Quantum Materials Database"}, "values": {"r²SCAN_gap_without_the_coupling_eV": 1.62, "r²SCAN_gap_with_the_coupling_eV": 1.6, "valence_top_at": "zone-boundary point k = (0, 1, 0)", "conduction_bottom_at": "zone-boundary point k = (0, 1, 0)", "valence_spin_splitting_meV": 0, "valence_spin_splitting_coefficient_α_eV_Å": 0, "conduction_spin_splitting_meV": 0, "conduction_spin_splitting_coefficient_α_eV_Å": 0}, "ground_state": {"method": "r²SCAN+rVV10", "program": "dft", "energy_above_hull_meV_per_atom": 26, "magnetic_order": "none"}, "notes_on_the_results": {"notes": ["Without the coupling, neither edge is a threefold level that lies clear of the other bands, so no split-off energy is given.", "The remaining notes are on the crystal's structure and ground state.", "The crystal's relaxation began in space group P-1 with 6 atoms in the primitive cell, and ended within 0.03 Å of the higher symmetry of space group Cmcm."]}, "run_times": {"this_property": ["r²SCAN single point, 2 runs (6 atoms): 7 s (80 k-points) and 11 s (320 k-points) on 4 vCPUs (Intel Xeon).", "r²SCAN single point with band energies, 3 runs (6 atoms, 80 k-points): from 6 s (bands at 17 k-points) to 10 s (bands at 162 k-points) on 4 vCPUs (Intel Xeon), summing to 24 s.", "r²SCAN+SOC single point with band energies (6 atoms, 80 k-points, with a search for the band edges over many further k-points): 5 s on 16 vCPUs (Intel Xeon).", "Together these used 4.1 vCPU-minutes."]}}